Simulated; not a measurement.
{"property": "formation energy and charge levels of a defect in a 2D semiconductor or insulator", "host": "monolayer MoSe₂ (2H)", "formula": "MoSe2", "defect": "the atoms of O₂ on a site of Se", "symbol": "O₂_Se", "series": ["Groups on a site of Se, in monolayer MoSe₂, with what is put in changing", "Monolayers with O₂ on the site of an anion, with the host changing"], "method": "Plane-wave PAW DFT in our DFT code, on a free-standing monolayer that repeats only in its plane, with no symmetry and no vibrations. r²SCAN+rVV10 made 99 rough relaxations in a cell of 48 sites at one k-point, from different sites, remade bonds, random moves and net spins, and from the lowest neutral shapes among 120 relaxations in the learned potential PET-MAD and in another. r²SCAN+rVV10 relaxed the lowest few at each charge in the main cell of 108 sites at Γ, and HSE06, which has no dispersion here, relaxed the lowest few of those, and each charge's shape at the next. r²SCAN+rVV10 also tried HSE06's lowest. rev-vdW-DF2 relaxed only r²SCAN+rVV10's lowest, or failing that HSE06's. Each of these three functionals has its own lattice, which is held. Forces were brought under 0.025 eV/Å. The charges from −2 to +2 were tried. The screened hybrid is a single point on HSE06's structure. It is r²SCAN with a share of exact exchange that follows the sheet's calculated screening, from 6% at short range to 100% at long range. Spin–orbit coupling is only in the values that name it, which are single points with any moment along the normal. Each listed charge's lowest state in the main cell was tested by our DFT code's search for lower electronic states. A charged cell is corrected to a lone defect by our own form of the dielectric-slab correction (after Komsa and others, Phys. Rev. X 4, 031044), with r²SCAN+rVV10's static polarisabilities and the far atoms' potentials.", "lab_check_and_known_error": "This kind missed its lab check for levels, sites and ionisation energies, and passed it for the type of doping. The levels were measured by tunnelling in Mo and W dichalcogenides on substrates, while these sheets are free, and are themselves uncertain by 0.1 to 0.35 eV. With spin–orbit shifts added, HSE06's one-electron levels missed 21 measured depths by 0.30 eV on average (14% of the gap, against a mark of 10%), mostly by being shallower, and ordered 87% of clearly different pairs rightly. Its charge transition levels missed 12 by 0.29 eV (15%), the screened hybrid's by 0.27 (14%), and both ordered only 55% rightly. HSE06 had the measured type of doping in 24 of 26 cases, and the site, shape or spin in 10 of 14, some of them measured on thicker crystals, and two hosts' ionisation energies missed by 3% on average. Before doubtful measurements were set aside those were 25 of 29, 10 of 15 and, for three hosts, 6%. No formation energy was checked against a measurement. In r²SCAN+rVV10, and mostly in Mo and W dichalcogenides, a cell about twice as large moved formation energies and levels by 0.02 eV on average (under 1% of the mean energy or gap), though a shallow carrier's can move by 0.2. In that functional VASP repeated 49 formation energies to 0.02 eV on average (0.7% of their mean size), and 99 levels to under 0.01 eV (0.3% of the gap). In 59 cases from across this kind, a search with three times the starts found an HSE06 state that was over 0.1 eV lower (4% of a typical gap) at 10 of 195 charges, by up to 0.85 eV, though at none in a Mo or W dichalcogenide.", "definitions": "A defect counts as named while its guests stay near their sites and no other atom leaves its own by most of a bond. Other defects of the same atoms, such as swaps, weren't searched in full. Charge transition levels are thermodynamic, between the lowest shapes and spins found at each charge, and include the weakly screened energy of charging a sheet in vacuum. Of the band gaps, only the screened hybrid's and G₀W₀'s have that energy too, so a level just beyond another method's edge (a negative depth) can be inside a free sheet's gap. The screened hybrid's depths can be a few tenths of an eV too large, as its gap is mostly wider than G₀W₀'s and lacks spin–orbit coupling. A substrate or a dielectric would narrow the gap, and make donors and acceptors shallower. A carrier spreads over the cell if its mean weight on the outer half of the atoms is over 60% of that on all. A charge that is only such a carrier isn't counted, and a method that doesn't hold a charge has no value for its levels. A defect that is positive at mid-gap acts as a donor, and one that is negative as an acceptor, while a neutral one may still be a deep trap. There two charges are given where a level lies within 0.1 eV, and a neutral defect's spread carrier counts as given up. The screening length is 2π times the in-plane polarisability. One-electron levels are Kohn–Sham eigenvalues above that method's valence band, aligned by the far atoms with no charge correction. They're among the ten bands on either side of the last filled one, less those that spread over the cell. Without spin or spin–orbit coupling each holds two electrons. HSE06's solid reservoirs have r²SCAN+rVV10's cells, which are scaled to its own minimum unless they hold layers, chains or molecules. In a limit that is rich in one of the host's elements, the monolayer sets the other's, and no further compound is considered. A method in which the monolayer is unstable against its elements has no such limits. Heights count from the bent sheet, and nearest atoms are in Å from the defect's middle, with z along the normal. Moments are Hirshfeld's. A small v is a vacancy.", "notes": ["At the charge +2, HSE06 didn't hold a further hole at the defect.", "In HSE06 the level to the charge -2 lies well inside the conduction band, and isn't listed.", "In the screened hybrid the charge +1 is stable over less than 0.15 eV, which is within the method's error."], "host_values": {"lattice_constants_Å": {"HSE06": [3.281], "r²SCAN+rVV10": [3.304], "rev-vdW-DF2": [3.304]}, "bonds_in_HSE06_Å": {"Mo–Se": [2.51]}, "band_gap_eV": {"HSE06": 1.98, "screened hybrid": 2.44, "r²SCAN+rVV10": 1.57, "rev-vdW-DF2": 1.49, "r²SCAN+rVV10 with spin–orbit coupling": 1.46, "G₀W₀ from r²SCAN, on HSE06's structure": 2.18}, "valence_band_from_the_vacuum_eV": {"HSE06": -5.72, "screened hybrid": -5.99, "r²SCAN+rVV10": -5.58, "rev-vdW-DF2": -5.53, "r²SCAN+rVV10 with spin–orbit coupling": -5.48}, "static_screening_length_in_r²SCAN+rVV10_Å": 49.5, "carriers_trapped_by_the_perfect_sheet": {"about": "In the same cells and methods, the sheet with no defect was searched for a pair of holes or of electrons that traps itself, from joined atoms and broken bonds, and in HSE06 for a single carrier, from a few distortions. A positive depth means that they are lower trapped than in the band, and a negative one that the state is metastable. No barrier to trapping was calculated, and none of this was checked against a measurement.", "states": [{"carriers": "an electron", "structure_in_HSE06": "No bond is made or broken. The largest moment is 0.53 μB, on Mo.", "transition": "(0/-1)", "below_the_conduction_band_eV": {"HSE06": -0.29, "screened hybrid": -0.07}}]}, "formation_energy_eV_per_formula_unit": {"HSE06": -2.31, "r²SCAN+rVV10": -2.05, "rev-vdW-DF2": -1.85}}, "formation_energy_when_neutral_eV": {"from O₂ gas and solid Se (P3_121)": {"HSE06": -0.5, "r²SCAN+rVV10": -1.49, "rev-vdW-DF2": -1.69}, "on the two limits": "They are lower bounds, since a guest's own compounds with the host's elements may form first, which can raise them by several eV.", "Mo-rich, with O from O₂ gas": {"HSE06": -1.66, "r²SCAN+rVV10": -2.51, "rev-vdW-DF2": -2.61}, "Se-rich, with O from O₂ gas": {"HSE06": -0.5, "r²SCAN+rVV10": -1.49, "rev-vdW-DF2": -1.69}}, "charge_with_the_Fermi_level_at_mid_gap": {"HSE06": "0", "screened hybrid": "0", "r²SCAN+rVV10": "0", "rev-vdW-DF2": "0"}, "charges_stable_within_the_gap": {"HSE06": [0], "screened hybrid": [1, 0, -1]}, "charge_transition_levels": [{"transition": "(+1/0)", "from_the_vacuum_eV": {"HSE06": -5.94, "screened hybrid": -5.92, "r²SCAN+rVV10": -5.88, "r²SCAN+rVV10 with spin–orbit coupling": -5.83}, "above_the_valence_band_eV": {"HSE06": -0.22, "screened hybrid": 0.06, "r²SCAN+rVV10": -0.3, "r²SCAN+rVV10 with spin–orbit coupling": -0.35}, "below_the_conduction_band_eV": {"HSE06": 2.2, "screened hybrid": 2.37, "r²SCAN+rVV10": 1.87, "r²SCAN+rVV10 with spin–orbit coupling": 1.81}}, {"transition": "(0/-1)", "from_the_vacuum_eV": {"HSE06": -3.71, "screened hybrid": -3.71, "r²SCAN+rVV10": -3.8, "rev-vdW-DF2": -3.82, "r²SCAN+rVV10 with spin–orbit coupling": -3.8}, "above_the_valence_band_eV": {"HSE06": 2.01, "screened hybrid": 2.27, "r²SCAN+rVV10": 1.78, "rev-vdW-DF2": 1.71, "r²SCAN+rVV10 with spin–orbit coupling": 1.68}, "below_the_conduction_band_eV": {"HSE06": -0.04, "screened hybrid": 0.17, "r²SCAN+rVV10": -0.21, "rev-vdW-DF2": -0.22, "r²SCAN+rVV10 with spin–orbit coupling": -0.22}}], "agreement_of_the_methods": "HSE06, r²SCAN+rVV10 and rev-vdW-DF2 agree on the sign of the formation energy from the elements, and span 1.19 eV, or 70% of the largest. HSE06, screened hybrid, r²SCAN+rVV10 and rev-vdW-DF2 agree on its charge at mid-gap. From the vacuum, the 3 functionals' (+1/0) levels span 0.06 eV, or 3% of HSE06's gap. From the vacuum, the 4 functionals' (0/-1) levels span 0.11 eV, or 6% of HSE06's gap.", "states": [{"charge": 1, "method": "HSE06", "net_spin_μB": 1, "structure": "One O lies 0.69 Å inwards and 0.19 Å sideways from a site of Se, with 3 Mo at 1.98 and 2.13 (×2) Å. One O lies 0.09 Å from the sheet's middle plane, in a hollow, with 3 Mo at 1.96 (×2) and 2.00 Å.", "largest_moments_μB": ["O 0.22", "Se 0.17", "Se 0.17", "Se 0.09", "O 0.07", "Mo 0.05", "Mo 0.05"], "Bader_charges_e": ["O -1.06", "O -1.06"], "one_electron_levels_in_the_gap_eV": {"HSE06": ["1.75: up, empty, 70% on Mo, 26% on Se", "1.89: up, empty, 78% on Mo, 22% on Se", "0.30: down, empty, 53% on Se, 25% on Mo, 22% on O", "1.78: down, empty, 69% on Mo, 27% on Se, 5% on O"], "r²SCAN+rVV10 with spin–orbit coupling": ["1.28: empty", "1.32: empty"]}, "charge_correction_eV": 0.71, "nearest_atoms": ["O 0.90 0.52 0.90", "O -0.90 -0.52 0.06", "Mo 0.85 -1.39 -0.05", "Mo -0.78 1.43 -0.05", "Mo 2.37 1.37 -0.13", "Mo -2.63 -1.52 -0.01", "Se -0.87 -2.50 1.64", "Se -2.60 0.50 1.64", "Se -0.87 -2.51 -1.66", "Se -2.61 0.50 -1.66", "Se 0.80 0.46 -1.90", "Se 3.96 0.45 1.58", "Se 2.37 3.21 1.58", "Se -0.84 3.25 1.65", "Se 2.40 -2.35 1.65", "Mo 4.01 -1.46 -0.05", "Mo 0.74 4.20 -0.05", "Mo -0.89 -4.37 0.00", "Mo -4.23 1.42 0.00"]}, {"charge": 0, "method": "HSE06", "net_spin_μB": 0, "structure": "One O lies 0.68 Å inwards and 0.19 Å sideways from a site of Se, with 3 Mo at 1.97 and 2.16 (×2) Å. One O lies in the sheet's middle plane, in a hollow, with 3 Mo at 1.94 (×2) and 1.98 Å.", "Bader_charges_e": ["O -1.08", "O -1.13"], "one_electron_levels_in_the_gap_eV": {"HSE06": ["1.93: empty, 74% on Mo, 23% on Se"], "r²SCAN+rVV10 with spin–orbit coupling": ["1.40 (×2): empty"]}, "nearest_atoms": ["O 0.90 0.52 0.90", "O -0.90 -0.52 -0.02", "Mo 0.82 -1.40 -0.08", "Mo -0.80 1.42 -0.08", "Mo 2.35 1.36 -0.13", "Mo -2.61 -1.51 -0.02", "Se -2.60 0.51 1.65", "Se -0.86 -2.50 1.65", "Se -2.64 0.51 -1.70", "Se -0.88 -2.53 -1.70", "Se 0.82 0.48 -1.93", "Se 3.95 0.44 1.58", "Se 2.35 3.20 1.58", "Se -0.86 3.23 1.63", "Se 2.36 -2.35 1.63", "Mo 4.00 -1.47 -0.05", "Mo 0.73 4.20 -0.06", "Mo -4.23 1.42 -0.01", "Mo -0.89 -4.37 -0.01"]}, {"charge": -1, "method": "HSE06", "net_spin_μB": 1, "structure": "One O lies 0.72 Å inwards and 0.17 Å sideways from a site of Se, with 3 Mo at 1.97 and 2.15 (×2) Å. One O lies in the sheet's middle plane, in a hollow, with 3 Mo at 1.95 (×2) and 1.97 Å.", "largest_moments_μB": ["Mo 0.55", "Mo 0.24", "Mo 0.23", "Mo -0.10", "Mo -0.10"], "Bader_charges_e": ["O -1.09", "O -1.13"], "one_electron_levels_in_the_gap_eV": {"HSE06": ["0.04: up, filled, 53% on Se, 26% on Mo, 20% on O", "1.40: up, filled, 71% on Mo, 25% on Se", "0.11: down, filled, 45% on Se, 39% on Mo, 17% on O"], "r²SCAN+rVV10 with spin–orbit coupling": ["0.09 (×2): filled", "1.33: filled"]}, "charge_correction_eV": 0.74, "nearest_atoms": ["O 0.90 0.52 0.87", "O -0.90 -0.52 -0.03", "Mo 0.83 -1.41 -0.08", "Mo -0.81 1.43 -0.08", "Mo 2.38 1.37 -0.11", "Mo -2.60 -1.50 -0.02", "Se -2.59 0.51 1.66", "Se -0.85 -2.50 1.66", "Se -2.62 0.51 -1.70", "Se -0.87 -2.53 -1.70", "Se 0.83 0.48 -1.94", "Se 2.36 3.23 1.59", "Se 3.98 0.43 1.59", "Se 2.38 -2.36 1.63", "Se -0.86 3.25 1.63", "Mo 4.03 -1.49 -0.05", "Mo 0.72 4.24 -0.05", "Mo -4.22 1.43 -0.01", "Mo -0.88 -4.37 -0.01"]}], "lowest_neutral_shapes_of_the_search": [{"method": "r²SCAN+rVV10, roughly, in the small cell", "above_the_lowest_eV": 0.0, "net_spin_μB": 0, "structure": "One O lies 0.68 Å inwards and 0.19 Å sideways from a site of Se, with 3 Mo at 1.98 and 2.17 (×2) Å. One O lies 0.05 Å from the sheet's middle plane, in a hollow, with 3 Mo at 1.94 (×2) and 1.99 Å."}, {"method": "r²SCAN+rVV10, roughly, in the small cell", "above_the_lowest_eV": 0.32, "net_spin_μB": 0, "structure": "One O lies 0.68 Å inwards from a site of Se, with 3 Mo at 2.05 Å. One O lies 1.52 Å beyond the sheet's outer plane of atoms, in line with a site of Se along the normal, with 1 Se at 1.64 Å."}, {"method": "r²SCAN+rVV10, roughly, in the small cell", "above_the_lowest_eV": 0.46, "net_spin_μB": 0, "structure": "One O lies 0.68 Å inwards and 0.16 Å sideways from a site of Se, with 3 Mo at 2.02 (×2) and 2.06 Å. One O lies 0.28 Å beyond the sheet's outer plane of atoms, with 1 Se at 1.74 Å and 1 Mo at 2.07 Å. Of the host's atoms, these have drawn apart: Mo–Se from 2.53 to 3.17 Å."}, {"method": "r²SCAN+rVV10, roughly, in the small cell", "above_the_lowest_eV": 1.87, "net_spin_μB": 0, "structure": "One O lies 0.40 Å inwards and 0.60 Å sideways from a site of Se, with 1 O at 1.43 Å and 2 Mo at 2.10 Å. From it, that site's other neighbours are 1 Mo at 2.87 Å. One O lies 0.76 Å sideways from a site of Se, with 1 O at 1.43 Å and 1 Mo at 2.04 Å."}], "run_times": ["r²SCAN+rVV10 single point in our DFT code (48 atoms): 16 s on 4 vCPUs (AMD EPYC).", "r²SCAN+rVV10 rough relaxations of the search, up to eight in turn, in our DFT code, 16 runs (49 atoms): 190 to 1,473 s each on 4 vCPUs (AMD EPYC, Intel Xeon).", "relaxations with a learned potential, and not DFT (49 atoms): 9 s on one shared H100.", "relaxations with the learned potential PET-MAD, and not DFT (49 atoms): 122 s on 16 vCPUs (AMD EPYC).", "r²SCAN+rVV10 single point in our DFT code, 6 runs (108 to 109 atoms): 47 to 152 s each on 16 vCPUs (AMD EPYC, Intel Xeon).", "r²SCAN+rVV10 relaxation in our DFT code, 13 runs (109 atoms): 92 to 1,215 s each on 16 vCPUs (AMD EPYC, Intel Xeon).", "HSE06 single point in our DFT code (108 atoms): 20 s on one H200.", "HSE06 relaxation in our DFT code, 4 runs (109 atoms): 19 to 29 s each on one H100.", "HSE06 relaxation in our DFT code, 2 runs (109 atoms): 507 to 831 s each on 16 vCPUs (AMD EPYC).", "HSE06 search for a lower electronic state in our DFT code, 2 runs (109 atoms): 54 to 73 s each on one H100.", "r²SCAN+rVV10 search for a lower electronic state in our DFT code, 4 runs (109 atoms): 427 to 2,266 s each on 16 vCPUs (AMD EPYC, Intel Xeon).", "screened hybrid single point in our DFT code (108 atoms): 43 s on one H200.", "screened hybrid single point with a search for a lower electronic state in our DFT code, 2 runs (109 atoms): 51 to 131 s each on one H100.", "rev-vdW-DF2 single point in our DFT code (108 atoms): 37 s on 16 vCPUs (AMD EPYC).", "rev-vdW-DF2 relaxation with a search for a lower electronic state in our DFT code, 4 runs (109 atoms): 101 to 353 s each on 16 vCPUs (AMD EPYC, Intel Xeon 6975P-C).", "r²SCAN+rVV10 spin–orbit single point in our DFT code (108 atoms): 20 s on one H200.", "r²SCAN+rVV10 spin–orbit single point with a search for a lower electronic state in our DFT code, 3 runs (109 atoms): 23 to 63 s each on one H100.", "HSE06 search for a lower electronic state in our DFT code (109 atoms): 75 s on one H200.", "screened hybrid single point with a search for a lower electronic state in our DFT code (109 atoms): 139 s on one H200.", "HSE06 search for a lower electronic state in our DFT code (109 atoms): 12,905 s on 32 vCPUs (AMD EPYC).", "screened hybrid single point with a search for a lower electronic state in our DFT code (109 atoms): 4,355 s on 32 vCPUs (AMD EPYC).", "r²SCAN+rVV10 spin–orbit single point with a search for a lower electronic state in our DFT code (109 atoms): 555 s on 32 vCPUs (Intel Xeon)."]}